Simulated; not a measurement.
{"formula": "Zr2Fe2In", "space_group": "Cmmm", "property": "magnetocrystalline anisotropy and orbital moments", "method": {"name": "r²SCAN with spin–orbit coupling, in the projected form, by second variation, summed by tetrahedra", "program": "dft", "known_error": "On 20 ferromagnetic metals in our tests, given their measured structures and orders, it had the measured easy direction for 16 and the anisotropy constant within a factor of two for 10, but another order can reverse its sign. r²SCAN has no unique form for spins that can tilt. On 60 random magnets with small cells, in the DFT code but with smearing, older PAW data and coarser k-meshes, the spin–orbit part in its multicollinear form, which we trust less, differed from the projected form's by a median of 21%, and had the other sign for 6. In the projected form, second variation came within 10% of self-consistent runs for 56 of the 58 of those that had both."}, "notes": ["The anisotropy is for 0 K, and includes the dipolar energy. We haven't tested the orbital moments against measurements.", "The remaining notes are on the crystal's structure and ground state.", "r²SCAN puts the magnetic metals Cr, Fe and Co too low in energy beside many of their compounds, so one that has been made can seem unstable, most of all where that element is among its competing phases.", "r²SCAN can give a metal moments that are too large, or that the real one lacks, and can choose the wrong order."], "caution": "The crystal's structure or ground state is in some doubt; see the notes after the results.", "structure": {"cell": {"a": 3.695, "b": 14.007, "c": 3.526}, "sites": [["Zr", "4i", 0, 0.1361, 0], ["Fe", "4j", 0, 0.301, 0.5], ["In", "2c", 0.5, 0, 0.5]], "relaxed_in": "r²SCAN", "starting_structure": "a calculated one from the Alexandria database"}, "values": {"anisotropy_constant_MJ_per_m3": 1.28, "anisotropy_energy_meV_per_magnetic_atom": 0.36, "easy_axis": "c", "hard_axis": "b", "direction_is_clear_of_the_k_point_error": true, "orbital_moments_μB": {"spins along c": {"Zr": -0.013, "Fe": 0.053}, "spins along a": {"Zr": -0.015, "Fe": 0.049}}}, "ground_state": {"method": "r²SCAN", "program": "dft", "energy_above_hull_meV_per_atom": 128, "magnetic_order": "antiferromagnetic", "kind_of_order_is_decided_in_this_method": false}, "notes_on_the_results": {"notes": ["In the calculated order, spins are parallel out to 5.11 Å, and opposed in all of the Fe–Fe pairs at 5.57 Å and in none at 5.72 Å. The real crystal's pattern can be another.", "Spin–orbit coupling is added to the collinear state by second variation. In r²SCAN the spin moments within atomic spheres are Zr ±0.34, Fe ±2.27 μB. The magnetic atoms are taken to be those of Fe.", "The easiest direction is c. Spins along a cost 0.365 meV per magnetic atom more, and along b, the hardest, 0.479. The barrier between the first two is K = 1.28 MJ/m³, to within about 0.02 from the k-points and how they are summed.", "In meV per magnetic atom, the energy along a less that along c is made of +0.384 from spin–orbit coupling in second variation with smearing, +0.012 from removing the smearing and −0.031 from the dipolar fields between the atoms (without a sample's shape). Half the change in each element's spin–orbit energy is Zr −0.037, Fe +0.433, In −0.014. That splits what two elements cause together equally between them, and would add up to the first part if second order were exact.", "Orbital moments are means over a site's atoms, projected on orthogonalised (Löwdin) atomic orbitals, in second variation, and positive where parallel to the atom's spin.", "The dipolar part is summed over the spin density of the run without spin–orbit coupling. It leaves out each atom's field on itself, taking an atom to be all the points that lie nearest to it. With touching spheres as the atoms, it would be −0.032 meV per magnetic atom, in place of −0.031.", "In its projected form, r²SCAN sees the spin density only along the direction that is being tested, so a tilt of the spins away from that direction has no exchange field.", "The finest k-mesh has 2,640 points. The directions' energies are summed on it by tetrahedra, which have no smearing but converge more slowly with the k-mesh. The density, the spin and orbital moments and the elements' shares have a Gaussian smearing of 0.1 eV. The PAW data and the cutoff, of 561 eV, are the defaults of the DFT code.", "The remaining notes are on the crystal's structure and ground state.", "Another structure of this formula, one built by analogy with a form of Zr₂Ni₂In, in space group P4/mbm, lies 8 meV per atom below the crystal.", "The magnetic order is undecided, since the lowest states are too close to rank with confidence."]}, "run_times": {"this_property": ["r²SCAN single point (10 atoms, 330 k-points, spin-polarised): 19 s on 8 vCPUs (Intel Xeon).", "NumPy and SciPy, dipolar sum over the spin density: 4 s on 8 vCPUs (Intel Xeon).", "r²SCAN single point with force-theorem magnetic anisotropy, continued from the converged state (10 atoms, 330 k-points, 2,640-point k-mesh for the non-self-consistent bands, spin-polarised): 5.0 min on 8 vCPUs (Intel Xeon).", "Together these used 43 vCPU-minutes."]}}